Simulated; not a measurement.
{"material": "amorphous SiO₂/largely crystalline HfO₂ with an oxide layer of 50% In and 50% Li", "family": "dipole layers between amorphous silica and largely crystalline hafnia", "design": {"dopant": "Li", "codopant": "In", "share": 50}, "added_cations_1e14_per_cm2": {"In": 3.63, "Li": 3.63}, "method": "Learned potentials made this structure. NEP89 quenched the two films, and PET-MAD relaxed them, and then, with every mass set to 25 u, melted the middle of the stack at 5000 K, held it at 3200 K for 4.5 ps, cooled it to 1400 K in 9 ps and then to 100 K, and relaxed it. r²SCAN at 500 eV (PAW, Γ point, dipole correction) then relaxed it for up to 12 steps, towards 0.12 eV/Å. Atoms tagged 0 stayed where the potentials put them, and those tagged 2 moved as one body. The undoped stacks' and crystalline oxides' values were calculated beforehand in the DFT code, with the same PAW files. A threshold shift is the vacuum step of a blank, which is the same stack with a layer of HfO₂, less this stack's.", "check_against_measurements": "This method missed its check: for six elements, differences between mean shifts were 0.32 V off, where 0.25 was allowed and predicting no change gives 0.44. That supports a large change's direction, and not its size. The other quantities are unchecked. No measured shift was compared for In. No measured shift was compared for Li.", "limits": "There is no silicon channel, gate metal or fixed charge, and the layer was put at the interface by hand. The potentials have no explicit long-range electrostatics. PET-MAD's energies favour large dipoles more than r²SCAN's do, so it probably exaggerates differences between layers. The slab's free faces can set its gap. The melt's height is fixed by an assumed volume for each oxide, which the added thickness mostly repeats.", "note": "This is one small glass. Its step scatters from glass to glass by 0.6 to 1.2 V, depending on the layer, so only the mean of many is a prediction. A state's shares are as the DFT code divides it among the atoms, and another division would give other shares.", "zero_of_the_shifts": "The blank only adds HfO₂ to HfO₂, which should shift nothing, yet its vacuum step lies 0.26 ± 0.05 V from that of the stack with no layer, for an unknown cause. So the zero of these shifts is unsure by about that much, and those from the blank were mostly more negative than the measured ones.", "threshold_shift_of_all_cells_V": {"mean": -0.662, "standard_error": 0.074, "cells": 127, "mean_from_the_stack_with_no_layer": -0.394}, "r2SCAN": {"vacuum_step_hafnia_less_silica_eV": -0.281, "slab_gap_eV": 3.082, "highest_filled_state_shares": {"O": 0.95, "Si": 0.01, "Hf": 0.02, "Li": 0.0, "In": 0.02}, "lowest_empty_state_shares": {"O": 0.57, "Si": 0.06, "Hf": 0.03, "Li": 0.02, "In": 0.32}, "threshold_shift_V": -0.695, "largest_force_left_eV_per_angstrom": 0.057, "dopants": {"In": {"effective_coordination_number": 4.47, "oxygen_bond_angstrom": 2.099, "share_of_its_oxygens_on_Si": 0.62, "share_of_its_oxygens_on_Hf": 0.31}, "Li": {"effective_coordination_number": 3.33, "oxygen_bond_angstrom": 2.051, "share_of_its_oxygens_on_Si": 0.53, "share_of_its_oxygens_on_Hf": 0.47}}, "Si_O_Si_bridges": 40, "oxygens_on_one_Si": 16, "O_O_bonds": 0}, "structure_from_the_learned_potentials": {"cell_angstrom": [10.5, 10.5, 28.0], "elements": "O O O O O O Si O Si Si Si O O O O O Si Si Si O O O O O O Si Si Si O O O Si O O O O Si O O O O Si O O O O Si Si O O Si Si O O Si O O O O O Si Si Si Si O O O Si O O O Si O O Hf O O Hf O Hf O O O Hf O Hf O O O O Hf O Hf Hf Hf Hf O O O O O O Hf O O O Hf O Hf O O O O Hf O O Hf Hf O O O Hf O O Hf O Hf O O O Hf Hf O O O Hf Hf O O O O Hf O O Li Li O In O Li O O Li In O In O O O In", "tags": "1011100110110100010100100110001000010111100100001000111100111110010101012111221222212211122121112112112221111211222212122112211221112212211122211111111111111111", "positions_angstrom": [[4.201, 4.364, 12.786], [5.072, 6.774, 6.414], [5.16, 6.567, 10.09], [9.251, 1.695, 15.069], [2.317, 7.817, 11.717], [7.881, 7.636, 6.077], [1.552, 8.604, 6.419], [7.332, 8.055, 10.718], [4.068, 5.371, 9.757], [4.148, 9.952, 6.252], [1.494, 2.335, 12.726], [3.862, 5.359, 15.221], [2.979, 3.093, 6.321], [4.929, 1.902, 11.992], [3.766, 5.393, 8.144], [9.77, 1.144, 8.509], [4.413, 2.364, 6.553], [7.313, 9.655, 11.108], [8.202, 1.289, 8.912], [4.591, 3.904, 10.221], [1.189, 4.68, 7.903], [5.832, 3.13, 6.245], [2.511, 2.776, 11.477], [2.469, 7.542, 7.284], [9.342, 5.638, 5.356], [9.997, 4.779, 12.988], [4.471, 0.387, 11.663], [9.357, 4.074, 5.802], [6.7, 7.83, 8.268], [0.802, 9.751, 7.283], [0.752, 6.75, 9.846], [0.252, 5.694, 8.764], [4.373, 0.968, 5.704], [9.897, 6.681, 7.764], [2.63, 5.498, 5.821], [7.541, 5.53, 9.756], [3.447, 0.871, 8.706], [8.308, 9.998, 12.29], [0.692, 9.88, 9.852], [8.06, 2.74, 9.794], [8.846, 4.457, 11.839], [7.42, 2.819, 6.525], [1.883, 1.278, 8.522], [2.867, 7.936, 14.942], [0.444, 3.66, 5.714], [4.423, 2.023, 8.141], [1.805, 4.212, 6.446], [0.62, 0.262, 8.522], [5.751, 9.9, 11.559], [3.784, 10.035, 7.844], [9.432, 7.019, 6.223], [6.34, 7.835, 6.691], [3.381, 10.168, 12.605], [9.979, 4.493, 9.563], [6.728, 6.966, 9.685], [6.844, 3.846, 13.497], [8.34, 2.939, 5.116], [7.462, 1.465, 7.458], [0.697, 9.634, 13.721], [3.711, 0.474, 10.221], [2.714, 6.48, 15.61], [8.507, 4.27, 10.254], [5.031, 8.578, 18.063], [3.541, 6.37, 6.869], [8.438, 3.956, 7.2], [7.601, 0.067, 9.759], [2.795, 9.296, 5.547], [4.1, 3.261, 11.656], [5.598, 9.187, 6.127], [0.566, 3.589, 13.026], [0.24, 7.899, 5.68], [1.541, 6.512, 11.252], [7.804, 3.135, 20.865], [3.174, 6.458, 17.195], [2.175, 6.677, 18.873], [6.336, 4.778, 15.828], [7.803, 10.136, 20.866], [3.965, 1.381, 21.363], [3.61, 3.123, 17.0], [1.3, 6.63, 22.458], [7.847, 1.383, 22.823], [10.332, 6.632, 21.064], [10.331, 3.132, 21.066], [7.676, 3.068, 18.755], [2.594, 4.881, 22.834], [1.3, 3.13, 22.458], [0.94, 3.147, 16.842], [3.621, 1.545, 19.115], [9.018, 1.494, 19.14], [7.847, 4.883, 22.821], [6.554, 3.13, 22.452], [3.952, 8.068, 19.209], [9.217, 4.881, 21.35], [2.294, 3.197, 18.594], [4.875, 4.993, 17.301], [7.981, 10.139, 18.748], [0.154, 1.381, 22.878], [0.982, 5.122, 18.426], [1.497, 0.249, 16.71], [5.408, 1.38, 22.884], [8.794, 3.334, 17.035], [5.473, 7.207, 13.506], [1.3, 10.13, 22.458], [0.153, 4.882, 22.88], [2.554, 6.634, 20.876], [5.84, 3.356, 18.104], [5.522, 5.247, 13.988], [8.649, 4.835, 19.27], [7.659, 3.197, 15.141], [10.33, 10.13, 21.067], [9.24, 10.182, 17.223], [4.368, 0.08, 15.276], [5.078, 10.131, 21.071], [6.554, 6.63, 22.452], [2.594, 1.384, 22.835], [5.407, 8.38, 22.883], [5.035, 1.522, 17.218], [9.217, 1.381, 21.351], [1.085, 1.449, 18.836], [2.552, 3.135, 20.875], [7.805, 6.635, 20.865], [7.901, 6.678, 18.73], [1.381, 8.49, 18.551], [2.595, 8.383, 22.832], [3.966, 8.38, 21.361], [9.02, 8.372, 19.28], [10.303, 4.964, 16.633], [5.407, 4.88, 22.883], [7.846, 8.382, 22.82], [0.518, 1.228, 12.037], [2.327, 10.326, 18.604], [10.287, 1.429, 17.156], [0.153, 8.38, 22.88], [5.078, 3.131, 21.071], [4.281, 10.037, 17.786], [6.554, 10.13, 22.453], [9.218, 8.381, 21.35], [1.241, 5.836, 15.564], [6.594, 1.045, 18.422], [6.545, 8.67, 18.674], [5.078, 6.63, 21.069], [3.965, 4.88, 21.362], [2.552, 10.137, 20.876], [3.564, 4.844, 19.177], [1.159, 2.93, 9.83], [4.259, 7.775, 12.034], [9.208, 6.534, 17.195], [1.444, 9.713, 11.725], [5.296, 7.809, 16.669], [10.149, 8.436, 17.635], [6.338, 1.929, 15.795], [0.456, 5.988, 12.359], [2.407, 3.233, 15.47], [4.893, 8.651, 14.857], [2.205, 1.91, 14.091], [9.6, 0.427, 13.534], [6.127, 5.977, 18.418], [9.382, 4.788, 14.514], [2.73, 5.514, 10.677], [2.356, 10.365, 14.786]]}, "structure_after_r2SCAN": {"cell_angstrom": [10.5, 10.5, 28.0], "elements": "O O O O O O Si O Si Si Si O O O O O Si Si Si O O O O O O Si Si Si O O O Si O O O O Si O O O O Si O O O O Si Si O O Si Si O O Si O O O O O Si Si Si Si O O O Si O O O Si O O Hf O O Hf O Hf O O O Hf O Hf O O O O Hf O Hf Hf Hf Hf O O O O O O Hf O O O Hf O Hf O O O O Hf O O Hf Hf O O O Hf O O Hf O Hf O O O Hf Hf O O O Hf Hf O O O O Hf O O Li Li O In O Li O O Li In O In O O O In", "tags": "1011100110110100010100100110001000010111100100001000111100111110010101012111221222212211122121112112112221111211222212122112211221112212211122211111111111111111", "positions_angstrom": [[4.166, 4.372, 12.752], [5.072, 6.774, 6.414], [5.179, 6.614, 10.075], [9.251, 2.003, 14.804], [2.394, 7.939, 11.561], [7.881, 7.636, 6.077], [1.552, 8.604, 6.419], [7.377, 8.062, 10.702], [4.099, 5.407, 9.748], [4.148, 9.952, 6.252], [1.519, 2.469, 12.585], [3.834, 5.7, 14.964], [2.979, 3.093, 6.321], [4.991, 1.939, 11.903], [3.766, 5.393, 8.144], [9.77, 1.144, 8.509], [4.413, 2.364, 6.553], [7.326, 9.661, 11.084], [8.202, 1.289, 8.912], [4.672, 3.962, 10.189], [1.189, 4.68, 7.903], [5.832, 3.13, 6.245], [2.572, 2.808, 11.332], [2.469, 7.542, 7.284], [9.342, 5.638, 5.356], [10.094, 4.935, 12.877], [4.504, 0.431, 11.627], [9.357, 4.074, 5.802], [6.7, 7.83, 8.268], [0.802, 9.751, 7.283], [0.805, 6.78, 9.769], [0.252, 5.694, 8.764], [4.373, 0.968, 5.704], [9.897, 6.681, 7.764], [2.63, 5.498, 5.821], [7.543, 5.531, 9.745], [3.447, 0.871, 8.706], [8.296, 10.054, 12.263], [0.679, 9.877, 9.843], [8.063, 2.738, 9.787], [8.963, 4.47, 11.771], [7.42, 2.819, 6.525], [1.883, 1.278, 8.522], [2.873, 8.268, 14.721], [0.444, 3.66, 5.714], [4.423, 2.023, 8.141], [1.805, 4.212, 6.446], [0.62, 0.262, 8.522], [5.751, 9.904, 11.491], [3.784, 10.035, 7.844], [9.432, 7.019, 6.223], [6.34, 7.835, 6.691], [3.425, 10.219, 12.579], [9.973, 4.488, 9.512], [6.754, 6.975, 9.683], [6.866, 4.166, 13.209], [8.34, 2.939, 5.116], [7.462, 1.465, 7.458], [0.676, 9.811, 13.62], [3.704, 0.462, 10.208], [2.688, 6.801, 15.371], [8.518, 4.27, 10.23], [4.999, 8.884, 17.78], [3.541, 6.37, 6.869], [8.438, 3.956, 7.2], [7.6, 0.053, 9.722], [2.795, 9.296, 5.547], [4.144, 3.297, 11.602], [5.598, 9.187, 6.127], [0.747, 3.82, 12.923], [0.24, 7.899, 5.68], [1.606, 6.621, 11.173], [7.776, 3.454, 20.569], [3.153, 6.776, 16.941], [2.136, 7.001, 18.599], [6.321, 5.062, 15.551], [7.775, 10.455, 20.569], [3.937, 1.7, 21.066], [3.584, 3.402, 16.696], [1.272, 6.949, 22.161], [7.819, 1.702, 22.526], [10.304, 6.951, 20.767], [10.303, 3.451, 20.769], [7.629, 3.377, 18.472], [2.566, 5.2, 22.537], [1.272, 3.449, 22.162], [0.922, 3.443, 16.577], [3.601, 1.86, 18.831], [8.994, 1.804, 18.842], [7.819, 5.201, 22.524], [6.526, 3.448, 22.156], [3.928, 8.361, 18.923], [9.189, 5.2, 21.054], [2.294, 3.493, 18.316], [4.845, 5.295, 17.042], [7.952, 10.446, 18.452], [0.126, 1.699, 22.582], [0.97, 5.424, 18.171], [1.469, 0.547, 16.502], [5.38, 1.698, 22.587], [8.769, 3.622, 16.771], [5.47, 7.443, 13.238], [1.272, 10.448, 22.162], [0.125, 5.2, 22.583], [2.526, 6.953, 20.58], [5.804, 3.653, 17.816], [5.498, 5.491, 13.756], [8.635, 5.148, 18.96], [7.662, 3.484, 14.866], [10.302, 10.449, 20.77], [9.21, 10.502, 16.913], [4.421, 0.364, 15.084], [5.05, 10.449, 20.774], [6.526, 6.948, 22.155], [2.567, 1.703, 22.538], [5.379, 8.698, 22.587], [5.007, 1.797, 16.885], [9.189, 1.7, 21.054], [1.06, 1.767, 18.602], [2.524, 3.454, 20.578], [7.777, 6.953, 20.569], [7.88, 6.994, 18.44], [1.344, 8.799, 18.279], [2.567, 8.702, 22.536], [3.939, 8.699, 21.064], [8.998, 8.692, 18.976], [10.286, 5.266, 16.421], [5.379, 5.199, 22.587], [7.818, 8.701, 22.523], [0.496, 1.414, 11.88], [2.3, 10.639, 18.371], [10.247, 1.759, 16.944], [0.125, 8.698, 22.584], [5.05, 3.449, 20.774], [4.239, 10.342, 17.546], [6.526, 10.448, 22.156], [9.19, 8.699, 21.053], [1.207, 6.18, 15.334], [6.585, 1.355, 18.085], [6.514, 8.988, 18.382], [5.051, 6.948, 20.772], [3.937, 5.199, 21.065], [2.524, 10.455, 20.58], [3.557, 5.144, 18.882], [1.145, 2.909, 9.793], [4.339, 7.968, 11.776], [9.181, 6.855, 16.907], [1.469, 9.806, 11.695], [5.271, 8.122, 16.386], [10.109, 8.752, 17.337], [6.33, 2.233, 15.483], [0.476, 6.19, 12.263], [2.367, 3.458, 15.209], [4.933, 8.937, 14.556], [2.223, 2.01, 13.931], [9.6, 0.604, 13.41], [6.11, 6.286, 18.121], [9.427, 4.996, 14.357], [2.773, 5.573, 10.663], [2.377, 10.52, 14.695]]}, "run_times": ["melt and quench of 2 cells with the learned potential PET-MAD, 64 runs (160 atoms): 4,083 to 8,524 s each on 4 vCPUs (AMD EPYC).", "r²SCAN relaxation, 127 runs (160 atoms): 105 to 904 s each on 16 vCPUs (AMD EPYC, Intel Xeon).", "HSE06 single point, 4 runs (160 atoms): 442 to 1,433 s each on 16 vCPUs (AMD EPYC, Intel Xeon)."]}